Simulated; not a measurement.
{"material": "amorphous SiO₂/largely crystalline HfO₂ with an oxide layer of 50% Ca and 50% Ce, at 10.9×10¹⁴ cations/cm²", "family": "thinner and thicker dipole layers between amorphous silica and largely crystalline hafnia", "design": {"dopant": "Ca", "codopant": "Ce", "share": 50, "cations": 12}, "added_cations_1e14_per_cm2": {"Ca": 5.44, "Ce": 5.44}, "method": "Learned potentials made this structure. NEP89 quenched the two films, and PET-MAD relaxed them, and then, with every mass set to 25 u, melted the middle of the stack at 5000 K, held it at 3200 K for 4.5 ps, cooled it to 1400 K in 9 ps and then to 100 K, and relaxed it. r²SCAN at 500 eV (PAW, Γ point, dipole correction) then relaxed it for up to 12 steps, towards 0.12 eV/Å. Atoms tagged 0 stayed where the potentials put them, and those tagged 2 moved as one body. The undoped stacks' and crystalline oxides' values were calculated beforehand in the DFT code, with the same PAW files. A threshold shift is the vacuum step of a blank, which is the same stack with a layer of HfO₂, less this stack's. The blank's layer has as many cations as this one. What HSE06 adds to the blank is taken from a blank with eight. No cell was tested for whether bonds still join the silica to the hafnia.", "check_against_measurements": "At this dose the method failed its check. With La, Al and Y, mean shifts from the blank were 0.37 V off, where predicting no shift gives 0.29, though the three came out in the measured order. From the stack with no layer, which wasn't the check's zero, they were 0.20 V off. The measured values were interpolated or scaled from other doses, and the other elements and quantities are unchecked at this one. No measured shift was compared for Ca. No measured shift was compared for Ce.", "limits": "There is no silicon channel, gate metal or fixed charge, and the layer was put at the interface by hand. The potentials have no explicit long-range electrostatics. PET-MAD's energies favour large dipoles more than r²SCAN's do, so it probably exaggerates differences between layers. The slab's free faces can set its gap. The melt's height is fixed by an assumed volume for each oxide, which the added thickness mostly repeats.", "note": "This is one small glass. Its step scatters from glass to glass by 0.6 to 1.2 V, depending on the layer, so only the mean of many is a prediction. A state's shares are as the DFT code divides it among the atoms, and another division would give other shares.", "zero_of_the_shifts": "The blank only adds HfO₂ to HfO₂, which should shift nothing, yet its vacuum step lies 0.41 ± 0.05 V from that of the stack with no layer, for an unknown cause. So the zero of these shifts is unsure by about that much, and those from the blank were mostly more negative than the measured ones.", "threshold_shift_of_all_cells_V": {"mean": -0.842, "standard_error": 0.06, "cells": 122, "mean_from_the_stack_with_no_layer": -0.416}, "left_out_of_the_mean_because": "the gap was under 0.2 eV", "r2SCAN": {"vacuum_step_hafnia_less_silica_eV": -1.744, "slab_gap_eV": 0.149, "highest_filled_state_shares": {"Si": 0.03, "O": 0.94, "Hf": 0.0, "Ce": 0.0, "Ca": 0.03}, "lowest_empty_state_shares": {"Si": 0.0, "O": 0.03, "Hf": 0.0, "Ce": 0.96, "Ca": 0.0}, "threshold_shift_V": 0.24, "largest_force_left_eV_per_angstrom": 0.099, "dopants": {"Ca": {"effective_coordination_number": 5.16, "oxygen_bond_angstrom": 2.38, "share_of_its_oxygens_on_Si": 0.48, "share_of_its_oxygens_on_Hf": 0.45}, "Ce": {"effective_coordination_number": 4.95, "oxygen_bond_angstrom": 2.229, "share_of_its_oxygens_on_Si": 0.5, "share_of_its_oxygens_on_Hf": 0.42}}, "Si_O_Si_bridges": 38, "oxygens_on_one_Si": 20, "O_O_bonds": 0}, "structure_from_the_learned_potentials": {"cell_angstrom": [10.5, 10.5, 30.0], "elements": "Si O Si O O O O O O Si O O Si O O O Si O O O Si O O O Si O O O O O Si O Si Si Si Si Si Si O O O O O Si Si O O O Si O O Si O Si Si O O Si O Si O O O O Si O O O O O Si O O Hf O O O O O O O O Hf Hf O Hf O O Hf O O O O O O O O O Hf Hf Hf Hf Hf Hf Hf O Hf O O O O O Hf Hf Hf Hf O O O Hf O O O Hf O O O Hf O O O O O Hf Hf O O O O Hf O Hf O O Ce O O Ce O O O O Ce Ca O O O Ca O O O O O Ca O Ce Ce O O Ca Ce O Ca Ca", "tags": "001010011000010001111111000001010000111000110110110101100110010001101110211221221112112121212112221212111221111211212211222211222212122112121221111111111111111111111111111111", "positions_angstrom": [[4.132, 8.754, 5.717], [2.688, 8.373, 5.016], [10.017, 7.94, 12.808], [7.721, 10.191, 6.079], [9.726, 7.441, 14.374], [3.812, 10.216, 6.325], [1.936, 1.716, 5.836], [1.945, 1.176, 10.675], [6.864, 10.036, 13.928], [5.612, 3.394, 6.429], [0.353, 2.418, 7.926], [10.269, 0.332, 6.432], [8.254, 7.881, 8.253], [9.566, 3.076, 10.06], [8.756, 3.938, 7.688], [3.432, 5.638, 8.136], [9.342, 2.672, 8.519], [4.196, 0.132, 10.151], [0.291, 6.524, 12.346], [6.316, 3.044, 10.764], [4.706, 6.504, 10.696], [6.037, 7.149, 11.394], [3.16, 8.736, 16.851], [1.311, 6.286, 9.641], [0.407, 1.832, 6.387], [3.043, 1.366, 8.105], [9.001, 9.326, 8.236], [4.945, 4.82, 6.006], [0.233, 7.231, 5.337], [0.43, 9.193, 12.483], [9.237, 6.753, 5.776], [3.702, 7.525, 9.803], [8.638, 3.799, 6.061], [2.546, 6.866, 8.761], [3.883, 5.871, 6.581], [1.753, 7.31, 5.863], [3.234, 4.656, 12.577], [7.89, 0.463, 14.856], [8.461, 7.985, 12.221], [9.83, 2.774, 5.56], [2.514, 5.866, 5.685], [5.71, 3.415, 8.034], [3.895, 2.897, 9.952], [3.274, 1.356, 9.738], [7.04, 8.724, 5.859], [7.086, 3.512, 13.348], [4.287, 9.394, 12.991], [8.46, 1.379, 8.041], [5.285, 3.622, 9.596], [8.724, 1.606, 14.024], [4.424, 7.41, 6.605], [7.667, 6.987, 11.214], [5.634, 8.903, 5.055], [8.62, 3.264, 13.94], [1.699, 1.26, 15.622], [9.16, 6.843, 7.398], [8.917, 5.226, 5.348], [5.938, 2.901, 12.332], [7.948, 7.477, 9.715], [3.354, 1.25, 6.537], [6.888, 8.104, 7.381], [9.814, 3.808, 12.994], [7.098, 3.296, 5.764], [4.581, 2.198, 6.025], [8.854, 0.055, 7.191], [5.555, 1.383, 12.745], [4.619, 3.786, 12.726], [1.863, 7.658, 7.482], [8.351, 5.537, 11.268], [4.882, 7.424, 15.315], [5.326, 0.005, 13.542], [8.114, 7.74, 5.113], [9.167, 1.605, 24.93], [6.666, 1.742, 19.687], [8.249, 5.154, 21.269], [6.358, 1.603, 24.98], [9.168, 5.108, 24.928], [0.374, 6.48, 19.684], [1.428, 3.354, 23.169], [3.923, 8.604, 24.931], [7.802, 10.367, 19.315], [1.842, 4.103, 11.995], [9.352, 6.953, 20.852], [10.462, 10.352, 24.557], [5.518, 6.62, 19.243], [4.006, 3.367, 20.853], [3.918, 1.61, 24.926], [6.929, 5.814, 16.308], [7.795, 1.605, 23.457], [8.016, 1.572, 21.307], [3.959, 6.853, 22.971], [5.262, 1.506, 21.08], [9.174, 8.606, 24.931], [5.401, 5.157, 21.319], [6.142, 8.558, 17.494], [3.915, 5.108, 24.932], [6.357, 5.103, 24.982], [3.953, 3.361, 22.971], [4.442, 7.396, 17.466], [5.212, 6.854, 24.557], [3.342, 8.758, 14.856], [2.547, 5.106, 23.455], [6.736, 5.04, 19.86], [6.832, 8.515, 19.325], [4.116, 6.78, 20.86], [6.678, 3.355, 23.168], [10.465, 6.854, 24.553], [2.82, 8.512, 21.359], [7.975, 8.53, 21.254], [0.48, 1.075, 16.722], [7.934, 3.366, 19.008], [9.204, 3.353, 22.974], [5.006, 1.332, 16.642], [1.499, 8.401, 19.594], [7.795, 5.105, 23.457], [3.946, 10.419, 20.869], [9.207, 10.353, 22.973], [1.108, 5.105, 24.978], [0.237, 3.353, 18.477], [9.17, 10.367, 20.86], [1.108, 1.603, 24.984], [6.364, 8.606, 24.983], [6.681, 10.354, 23.165], [5.207, 3.355, 24.555], [2.6, 10.186, 19.402], [1.857, 10.251, 14.968], [6.683, 6.856, 23.17], [5.215, 10.353, 24.555], [1.431, 10.355, 23.169], [3.958, 10.351, 22.974], [10.467, 1.135, 20.15], [9.208, 6.856, 22.971], [3.865, 5.545, 16.96], [2.55, 8.606, 23.457], [2.544, 1.605, 23.458], [2.755, 1.65, 21.323], [2.862, 5.16, 21.25], [1.434, 6.856, 23.163], [0.512, 5.712, 16.456], [10.458, 3.353, 24.557], [8.028, 6.748, 19.278], [7.8, 8.605, 23.458], [1.114, 8.603, 24.98], [10.483, 8.756, 20.898], [10.41, 4.986, 10.818], [5.245, 8.851, 20.483], [5.34, 0.801, 18.501], [8.89, 5.61, 17.159], [3.017, 7.096, 19.106], [7.096, 1.174, 16.082], [2.956, 1.555, 16.67], [5.254, 5.223, 9.89], [0.789, 5.469, 14.382], [0.757, 1.922, 12.395], [8.892, 3.882, 15.432], [5.289, 3.189, 16.16], [3.698, 6.054, 11.879], [2.683, 9.491, 11.25], [0.466, 9.012, 18.05], [5.517, 3.462, 19.463], [2.981, 5.02, 14.156], [1.844, 7.504, 14.683], [8.883, 9.874, 15.461], [9.632, 3.245, 20.649], [4.659, 0.138, 15.044], [5.068, 5.011, 15.322], [0.23, 8.768, 16.018], [1.444, 2.356, 14.505], [8.974, 7.558, 16.882], [9.121, 2.239, 17.099], [1.6, 1.65, 18.757], [2.89, 3.279, 19.191], [1.858, 5.117, 18.366], [7.237, 8.048, 15.469]]}, "structure_after_r2SCAN": {"cell_angstrom": [10.5, 10.5, 30.0], "elements": "Si O Si O O O O O O Si O O Si O O O Si O O O Si O O O Si O O O O O Si O Si Si Si Si Si Si O O O O O Si Si O O O Si O O Si O Si Si O O Si O Si O O O O Si O O O O O Si O O Hf O O O O O O O O Hf Hf O Hf O O Hf O O O O O O O O O Hf Hf Hf Hf Hf Hf Hf O Hf O O O O O Hf Hf Hf Hf O O O Hf O O O Hf O O O Hf O O O O O Hf Hf O O O O Hf O Hf O O Ce O O Ce O O O O Ce Ca O O O Ca O O O O O Ca O Ce Ce O O Ca Ce O Ca Ca", "tags": "001010011000010001111111000001010000111000110110110101100110010001101110211221221112112121212112221212111221111211212211222211222212122112121221111111111111111111111111111111", "positions_angstrom": [[4.132, 8.754, 5.717], [2.688, 8.373, 5.016], [9.96, 8.019, 12.751], [7.721, 10.191, 6.079], [9.706, 7.486, 14.312], [3.812, 10.216, 6.325], [1.936, 1.716, 5.836], [1.892, 1.24, 10.624], [6.888, 10.089, 13.738], [5.612, 3.394, 6.429], [0.353, 2.418, 7.926], [10.269, 0.332, 6.432], [8.254, 7.881, 8.253], [9.564, 3.07, 10.066], [8.756, 3.938, 7.688], [3.432, 5.638, 8.136], [9.342, 2.672, 8.519], [4.181, 0.239, 10.205], [0.229, 6.622, 12.25], [6.286, 3.074, 10.723], [4.691, 6.558, 10.655], [6.002, 7.238, 11.347], [3.097, 8.779, 16.716], [1.309, 6.307, 9.639], [0.407, 1.832, 6.387], [3.043, 1.366, 8.105], [9.001, 9.326, 8.236], [4.945, 4.82, 6.006], [0.233, 7.231, 5.337], [0.345, 9.291, 12.436], [9.237, 6.753, 5.776], [3.693, 7.569, 9.765], [8.638, 3.799, 6.061], [2.546, 6.866, 8.761], [3.883, 5.871, 6.581], [1.753, 7.31, 5.863], [3.183, 4.708, 12.506], [7.916, 0.547, 14.632], [8.397, 8.052, 12.2], [9.83, 2.774, 5.56], [2.514, 5.866, 5.685], [5.71, 3.415, 8.034], [3.841, 2.988, 9.92], [3.248, 1.43, 9.731], [7.04, 8.724, 5.859], [7.037, 3.611, 13.29], [4.27, 9.439, 12.872], [8.46, 1.379, 8.041], [5.258, 3.67, 9.57], [8.723, 1.7, 13.778], [4.424, 7.41, 6.605], [7.622, 7.024, 11.214], [5.634, 8.903, 5.055], [8.583, 3.363, 13.839], [1.708, 1.34, 15.468], [9.16, 6.843, 7.398], [8.917, 5.226, 5.348], [5.896, 2.968, 12.285], [8.019, 7.414, 9.711], [3.354, 1.25, 6.537], [6.888, 8.104, 7.381], [9.783, 3.948, 12.925], [7.098, 3.296, 5.764], [4.581, 2.198, 6.025], [8.854, 0.055, 7.191], [5.504, 1.466, 12.724], [4.566, 3.84, 12.657], [1.863, 7.658, 7.482], [8.256, 5.558, 11.349], [4.887, 7.507, 15.21], [5.326, 0.032, 13.421], [8.114, 7.74, 5.113], [9.184, 1.734, 24.826], [6.672, 1.881, 19.562], [8.263, 5.279, 21.164], [6.376, 1.732, 24.876], [9.185, 5.236, 24.824], [0.38, 6.583, 19.604], [1.446, 3.483, 23.065], [3.941, 8.732, 24.827], [7.814, 10.492, 19.19], [1.773, 4.196, 11.934], [9.355, 7.083, 20.746], [10.48, 10.481, 24.453], [5.523, 6.753, 19.146], [3.998, 3.478, 20.746], [3.936, 1.739, 24.822], [6.954, 5.939, 16.157], [7.813, 1.733, 23.354], [8.025, 1.708, 21.191], [3.977, 6.982, 22.868], [5.259, 1.595, 20.924], [9.191, 8.734, 24.827], [5.415, 5.306, 21.232], [6.129, 8.668, 17.384], [3.933, 5.236, 24.828], [6.374, 5.232, 24.878], [3.97, 3.49, 22.868], [4.429, 7.502, 17.37], [5.23, 6.983, 24.453], [3.337, 8.811, 14.727], [2.564, 5.234, 23.352], [6.734, 5.183, 19.782], [6.839, 8.649, 19.215], [4.114, 6.894, 20.758], [6.696, 3.483, 23.064], [10.482, 6.983, 24.449], [2.82, 8.628, 21.254], [7.972, 8.663, 21.139], [0.496, 1.144, 16.577], [7.948, 3.515, 18.865], [9.222, 3.482, 22.87], [5.044, 1.453, 16.44], [1.505, 8.524, 19.498], [7.812, 5.233, 23.353], [3.932, 10.53, 20.782], [9.224, 10.482, 22.869], [1.126, 5.234, 24.875], [0.252, 3.444, 18.324], [9.168, 10.5, 20.747], [1.125, 1.732, 24.88], [6.382, 8.734, 24.879], [6.699, 10.482, 23.061], [5.225, 3.483, 24.451], [2.613, 10.304, 19.292], [1.88, 10.33, 14.82], [6.7, 6.984, 23.067], [5.232, 10.481, 24.452], [1.449, 10.484, 23.065], [3.975, 10.48, 22.87], [10.46, 1.246, 20.0], [9.225, 6.984, 22.867], [3.889, 5.644, 16.869], [2.568, 8.734, 23.353], [2.562, 1.734, 23.354], [2.756, 1.774, 21.214], [2.868, 5.282, 21.146], [1.452, 6.985, 23.059], [0.474, 5.794, 16.352], [10.476, 3.482, 24.453], [8.039, 6.874, 19.167], [7.817, 8.733, 23.354], [1.132, 8.732, 24.876], [10.479, 8.884, 20.783], [10.316, 5.06, 10.751], [5.244, 9.002, 20.348], [5.422, 0.986, 18.282], [8.876, 5.719, 17.054], [3.014, 7.208, 19.001], [7.115, 1.269, 15.841], [2.983, 1.654, 16.487], [5.264, 5.273, 9.872], [0.768, 5.554, 14.261], [0.614, 1.967, 12.27], [8.856, 3.919, 15.348], [5.322, 3.31, 15.981], [3.68, 6.106, 11.836], [2.618, 9.567, 11.172], [0.478, 9.125, 17.951], [5.533, 3.601, 19.4], [2.937, 5.079, 14.084], [1.822, 7.579, 14.537], [8.929, 9.986, 15.256], [9.638, 3.367, 20.525], [4.707, 0.124, 14.948], [5.056, 5.151, 15.184], [0.249, 8.885, 15.912], [1.41, 2.421, 14.347], [8.977, 7.686, 16.795], [9.108, 2.289, 17.009], [1.613, 1.754, 18.603], [2.897, 3.392, 19.083], [1.854, 5.224, 18.261], [7.246, 8.182, 15.384]]}, "run_times": ["melt and quench of 2 cells with the learned potential PET-MAD, 64 runs (174 atoms): 2,897 to 6,172 s each on 4 vCPUs (AMD EPYC, Intel Xeon).", "r²SCAN relaxation, 128 runs (174 atoms): 492 to 6,508 s each on 16 vCPUs (AMD EPYC, Intel Xeon).", "HSE06 single point, 3 runs (174 atoms): 1,021 to 1,399 s each on 16 vCPUs (Intel Xeon)."]}